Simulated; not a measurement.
{"formula": "Co3(PO4)2", "space_group": "P2_1/c", "property": "effective masses", "method": {"name": "r²SCAN+U without spin–orbit coupling or phonons, as the bare bands' conductivity masses, averaged over each edge's carriers at 300 K", "program": "The DFT code and BoltzTraP2 26.3.1"}, "notes": ["A carrier's mass is the harmonic mean over directions.", "The distance to the next band is the least at one k-point, among the states within 0.1 eV of the edge.", "The moments are held in their order, which a real crystal may have lost at 300 K. Another order, even of nearly the same energy, can halve or double a heavy mass.", "Values are capped at 50 mₑ. A heavier mass is only rough, and the interpolation's noise can make it far too light.", "These masses can depend strongly on the U, and with the same U two codes differed by a quarter in one of our tests. Real carriers in such a crystal may hop as small polarons, which are left out.", "The remaining notes are on the crystal's structure and ground state.", "In our tests on oxides, the gap in r²SCAN with a U missed measured ones by 0.5 eV on average, and was about as often too wide as too narrow.", "r²SCAN+U can choose the wrong magnetic order, or give one to a crystal that really has none."], "caution": "Some of these results are doubtful; see the notes after them.", "structure": {"cell": {"a": 5.064, "b": 8.371, "c": 8.798, "beta": 120.79}, "sites": [["Co", "2a", 0, 0, 0], ["Co", "4e", 0.0195, 0.1395, 0.6147], ["P", "4e", 0.3425, 0.6944, 0.3027], ["O", "4e", 0.1955, 0.6371, 0.7441], ["O", "4e", 0.1889, 0.5795, 0.1431], ["O", "4e", 0.2767, 0.6432, 0.4472], ["O", "4e", 0.3102, 0.1951, 0.1267]], "relaxed_in": "r²SCAN+U (U = 2.3 eV on Co)", "starting_structure": "a measured one from the Crystallography Open Database"}, "values": {"electron_mass_mₑ": 34, "electron_masses_by_direction_mₑ": {"along b": 12, "at 24° from the normal to the bc plane": "over 50", "at 24° from c": "over 50"}, "electron_density_of_states_mass_mₑ": 18, "effective_density_of_conduction_states_at_300_K_per_cm3": 1.9e+21, "distance_to_the_next_conduction_band_of_its_spin_eV": 0.0, "hole_mass_mₑ": 8.2, "hole_masses_by_direction_mₑ": {"at 23° from the normal to the bc plane": 5.6, "along b": 6.0, "at 23° from c": "over 50"}, "hole_density_of_states_mass_mₑ": 7.3, "effective_density_of_valence_states_at_300_K_per_cm3": 5e+20, "distance_to_the_next_valence_band_of_its_spin_eV": 0.0}, "ground_state": {"method": "r²SCAN+U", "program": "dft", "energy_above_hull_meV_per_atom": 0, "magnetic_order": "antiferromagnetic"}, "notes_on_the_results": {"notes": ["Electrons: 12.0 mₑ along b, 180 at 24° from the normal to the bc plane and over 2000 at 24° from c, with a harmonic mean of 33.6. Their density-of-states mass, with all bands and valleys, is 18.1 mₑ. At the edge's own wavevector, the next band of its spin lies 0.01 eV higher. Among the states within 0.1 eV of the edge, that vertical distance falls to zero.", "Holes: 5.56 mₑ at 23° from the normal to the bc plane, 5.96 along b and 52 at 23° from c, with a harmonic mean of 8.18. Their density-of-states mass, with all bands and valleys, is 7.31 mₑ. At the edge's own wavevector, the next band of its spin lies 0.16 eV lower. Among the states within 0.1 eV of the edge, that vertical distance falls to zero.", "The magnetic cell is twice as large as the crystal's primitive cell. That folds the bands, so the next band can be the same one, brought from another wavevector."], "on_the_method": {"known_error": "We have no test on magnets or on bands as narrow as its electrons' and holes', whose masses depend strongly on the functional and the U, and whose real carriers often hop as small polarons."}}, "run_times": {"this_property": ["r²SCAN+U single point with band energies, 7 runs (52 atoms, 72 k-points, spin-polarised): from 57 s (bands at 33 k-points) to 4.0 min (bands at 160 k-points) on 16 vCPUs (AMD EPYC), summing to 19 min.", "BoltzTraP2, band interpolation and Boltzmann transport (52 atoms, 34 bands, 306 irreducible k-points): 7 s on 4 vCPUs (AMD EPYC).", "Together these used 5.2 vCPU-hours."]}}